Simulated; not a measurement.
{"formula": "ZrRuRhGa", "space_group": "F-43m", "property": "Bader charges", "method": {"name": "r²SCAN, with Bader's analysis of the density", "program": "our DFT code", "known_error": "In our tests on over 100 crystals, our DFT code's and VASP's mean charges of an element differed by 0.01 e in the median, and by about 0.3 e at most, in perchlorates, where our DFT code's match a calculation with all the electrons."}, "notes": ["A Bader charge is not an oxidation state: in a salt it's usually smaller, and in an alloy it also counts how the atoms share the space.", "Our own script averages the atoms' charges, and gives any maximum of the density on a bond between two like atoms of a non-metal or metalloid to those atoms.", "Electrons between the atoms, as in an electride, count as an atom's unless the density has a maximum there."], "structure": {"cell": {"a": 6.264}, "sites": [["Zr", "4a", 0, 0, 0], ["Ru", "4c", 0.25, 0.25, 0.25], ["Rh", "4d", 0.75, 0.75, 0.75], ["Ga", "4b", 0.5, 0.5, 0.5]], "relaxed_in": "r²SCAN", "starting_structure": "a calculated one from the Open Quantum Materials Database"}, "values": {"mean_charges_e": {"Zr": 1.65, "Ru": -0.91, "Rh": -1.01, "Ga": 0.27}, "mean_basin_volumes_Å3": {"Zr": 12.0, "Ru": 18.3, "Rh": 18.2, "Ga": 12.9}}, "ground_state": {"method": "r²SCAN", "program": "our DFT code", "energy_above_hull_meV_per_atom": 0, "magnetic_order": "none"}, "run_times": {"this_property": ["Our DFT code, r²SCAN single point with Bader charges (4 atoms, 15×15×15 k-mesh): 13 s on 4 vCPUs (AMD EPYC)."]}}